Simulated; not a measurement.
{"formula": "Pd2PtSn4", "space_group": "R-3m", "property": "Mössbauer parameters", "of": {"nucleus": "119Sn"}, "method": {"name": "r²SCAN", "program": "dft", "known_error": "In our tests its isomer shifts missed 27 measured ones by 0.12 mm/s on average, and its splittings were typically a quarter off, and too large for tin(II)."}, "notes": ["The parameters are for atoms at rest. Velocities are for the γ ray of 23.87 keV. The splitting has the sign of eQVzz, for the excited level's tabulated quadrupole moment Q of −132 mb (Stone, IAEA, INDC(NDS)-0833, 2021). A site's number counts its element's sites in the structure's order.", "The isomer shift is against CaSnO₃ or SnO₂, from the density at the nucleus by a straight line that is fitted to the measured shifts of 27 sites. How well it ranks similar crystals hasn't been tested.", "Spin–orbit coupling is left out, which can move the gradients at and beside Pt and Sn. In our tests it moved some heavy elements' by next to nothing, and Bi's in Bi₂Se₃ by over half."], "values": {"sites": {"Sn1": {"isomer_shift_mm_per_s": 2.08, "quadrupole_splitting_mm_per_s": -0.25, "Vzz_1e21_V_per_m2": 3.01, "asymmetry": 0, "Vzz_axis": "along c (towards a neighbouring Pd)"}, "Sn2": {"isomer_shift_mm_per_s": 1.96, "quadrupole_splitting_mm_per_s": -0.95, "Vzz_1e21_V_per_m2": 11.5, "asymmetry": 0, "Vzz_axis": "along c"}}, "mean_isomer_shift_mm_per_s": 2.02}, "structure": {"cell": {"a": 4.269, "c": 28.186}, "sites": [["Pd", "6c", 0, 0, 0.0977], ["Pt", "3a", 0, 0, 0], ["Sn", "6c", 0, 0, 0.1987], ["Sn", "6c", 0, 0, 0.3785]], "relaxed_in": "r²SCAN", "starting_structure": "a calculated one from the Alexandria database"}, "ground_state": {"method": "r²SCAN", "program": "dft", "energy_above_hull_meV_per_atom": 24, "magnetic_order": "none"}, "notes_on_the_results": {"notes": ["By Löwdin's projections, Sn1's valence shell holds 1.45 s and 2.53 p electrons, of which the p orbital along the axis of Vzz holds 0.84 electrons, and the two across it 0.85 each on average; Sn2's valence shell holds 1.51 s and 2.53 p electrons, of which the p orbital along the axis of Vzz holds 0.75 electrons, and the two across it 0.89 each on average. These counts move charge from anions to cations, so they compare only between sites with like neighbours, and to about 0.03 electron. In our tests an imbalance of under 0.2 electron followed the gradient poorly. In a few test crystals an s electron was worth about +3.6 mm/s of shift, and a p electron −0.4."]}, "run_times": {"this_property": ["r²SCAN single point with electric field gradients (7 atoms, 3,200 k-points): 14 s on 16 vCPUs (AMD EPYC).", "r²SCAN single point with electric field gradients (7 atoms, 1,350 k-points): 20 s on 4 vCPUs (AMD EPYC).", "r²SCAN single point (7 atoms, 722 k-points): 20 s on 4 vCPUs (AMD EPYC).", "Together these used 6.4 vCPU-minutes."]}}